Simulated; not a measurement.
{"formula": "TbSeBr", "space_group": "Pmmn", "property": "relaxed structure and formation energy", "method": {"name": "r²SCAN+rVV10", "program": "our DFT code", "known_error": "On layered crystals in our tests, it missed measured formation enthalpies by 0.08 eV per atom and volumes by 1.9% on average. Its competing phases and elements may have used any of our builds. Put on one zero, their energies agreed within 0.13 meV per atom in nine of ten, but about one magnetic run in fifty ended in another state."}, "notes": ["A learned potential took the relaxation's first steps, and DFT finished it. No distortion of lower symmetry was looked for, except any that an order of spins or orbitals brings, so the crystal may be unstable against one.", "The hull is built from a list of measured and predicted phases of these elements, in the same method. Most of those were relaxed by a learned potential and then loosely by DFT, which in a few left the potential's cell as it was.", "Tb is calculated as trivalent, with its 4f electrons held in the core, so their moment and levels are left out. Its PAW file is pslibrary's, regenerated with an added f projector that was set by agreement with VASP.", "Holding 4f in the core leaves false steps in formation energy from one lanthanide to the next. The energy above the hull mostly cancels these steps. A frozen 4f shell overstates the lanthanides' contraction. In our r²SCAN tests against measured cells, insulators' volumes were typically 2% too large with Pr or Nd and 1 to 2% too small with Dy to Tm, against 0.5% too large with Y, La or Lu.", "The gap in r²SCAN+rVV10 is usually too narrow, but the 4f levels that are left out, above all Pr's and Tb's, can really lie inside a wide gap, and make the real one narrower still."], "structure": {"origin_choice": 2, "cell": {"a": 4.126, "b": 5.637, "c": 7.937}, "sites": [["Tb", "2a", 0.25, 0.25, 0.1464], ["Se", "2b", 0.25, 0.75, 0.105], ["Br", "2b", 0.25, 0.75, 0.6118]], "relaxed_in": "r²SCAN+rVV10", "before_relaxation": {"source": "a calculated one, made by putting other elements into a structure from the Materials Project or the Crystallography Open Database and relaxing it with the learned potential PET-OMat", "space_group": "Pmmn", "origin_choice": 2, "cell": {"a": 4.174, "b": 5.683, "c": 8.864}, "sites": [["Tb", "2a", 0.25, 0.25, 0.1326], ["Se", "2b", 0.25, 0.75, 0.093], ["Br", "2b", 0.25, 0.75, 0.6492]]}}, "values": {"formation_energy_eV_per_atom": -2.174, "energy_above_hull_meV_per_atom": 8, "band_gap_eV": 2.68, "gap_is_direct": true, "least_direct_gap_eV": 2.68, "density_g_per_cm3": 5.72, "volume_Å3_per_atom": 30.76, "magnetic_order_without_4f_moments": "none", "dimensions_of_bonding": 2, "is_polar": false, "nearest_neighbours_Å": {"Tb–Br": 2.82, "Tb–Se": 2.84}, "neighbours": {"Tb": "2 Br at 2.82 Å and 4 Se (2 at 2.84 and 2 at 2.87 Å) [TbBr₂Se₄ octahedron, angles 85 to 95°]", "Se": "4 Tb (2 at 2.84 and 2 at 2.87 Å)", "Br": "2 Tb at 2.82 Å (94° apart)"}, "lowest_mixture_of_other_formulas": [{"formula": "Tb2Se3", "space_group": "Pnma", "share_of_atoms": 0.556, "formation_energy_eV_per_atom": -2.213, "structure_is_from": "the Materials Project"}, {"formula": "TbBr3", "space_group": "Cmcm", "share_of_atoms": 0.444, "formation_energy_eV_per_atom": -2.144, "structure_is_by_analogy": true}], "energy_above_that_mixture_meV_per_atom": 8}, "notes_on_the_results": {"notes": ["Through its 4 Se and 2 Br, Tb shares edges with 6 Tb, and corners with 2 Tb (Tb–Se–Tb 167°).", "The strongest bonds, judged by their lengths, form layers, and the shortest contact between those is Br–Br at 3.92 Å.", "The formation energy is relative to hcp Tb (taken without spin, though weak 5d moments would lower that metal by about 20 meV per atom in r²SCAN with 4f frozen), trigonal Se and solid Br₂.", "Another structure of this formula, one built by analogy with a form of TbSBr, in space group P2_1/c, lies 6 meV per atom above the crystal.", "No moments survive from a start with parallel spins.", "The band gap is direct, at Γ."]}, "run_times": {"relaxation_and_ground_state": ["The learned potential PET-OMat, first guess at the structure, which DFT may not use (6 atoms): 7 s on 4 vCPUs (AMD EPYC).", "Our DFT code, r²SCAN+rVV10 single point (6 atoms, 48 k-points, spin-polarised): 5 s on 4 vCPUs (Intel Xeon 6975P-C).", "Our DFT code, r²SCAN+rVV10 relaxation (6 atoms, 48 k-points, 8 steps): 12 s on 16 vCPUs (AMD EPYC).", "Our DFT code, r²SCAN+rVV10 relaxation, 2 runs (6 atoms, 2 steps): 9 s (48 k-points) and 12 s (210 k-points) on 4 vCPUs (Intel Xeon 6975P-C).", "Our DFT code, r²SCAN+rVV10 single point with band energies, 2 runs (6 atoms, 48 k-points): 11 s (bands at 11 k-points) and 13 s (bands at 87 k-points) on 4 vCPUs (Intel Xeon).", "Together these used 7.0 vCPU-minutes."]}}